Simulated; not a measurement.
{"step": "AlH2(CH2CHCH2)* → AlH(CH2CHCH2)* + H*", "face": "Ni₂Al₃(10-11)", "about": "Part of a network of reactions for the thermal atomic layer deposition of Ni2Al3 on itself. The slab was cut from the crystal at rev-vdW-DF2's lattice (a = 4.023, c = 4.895 Å), and is 8.5 Å thick, with its lowest 56% of atoms held and Al outermost. In rev-vdW-DF2 it had the lowest surface energy of 27 endings of 9 low-index faces that aren't polar, each in its smallest cell, at chemical potentials midway between those of the film's equilibria with its two neighbouring solids. In rev-vdW-DF2's tests of this slab with Cl, CO and an adatom, a finer k-mesh than the energies' moved an energy of adsorption by up to 0.01 eV (0.9%), a wider cell (where the site was the same) by 0.01 eV (0.9%), and more held layers by 0.04 eV (2.9%), where the percentages are of those energies' mean size.", "method": "Plane-wave PAW DFT in our DFT code. rev-vdW-DF2 made the structures and vibrations, from starts that learned potentials proposed, and r²SCAN+rVV10, optB88-vdW and RPBE are single points on those structures. optB88-vdW is close kin to rev-vdW-DF2, so their agreement shows little, and RPBE has no dispersion, so it binds large fragments too weakly. A star marks what is adsorbed. Each fragment is alone in its cell on a clean face, where a film that grows is crowded and rough. Energies are electronic, with no zero-point energy unless they say so. The slab is Al60Ni30, with its lowest 50 atoms held, in a cell of 1.21 nm² by 25 Å, with a dipole correction. Its k-mesh is 2×2 shifted for structures and 3×3 for energies, which are extrapolated from a Gaussian smearing of 0.2 eV. Each energy had a search for lower electronic states. rev-vdW-DF2's also tested for a magnet, and the other methods have spin only where it found one. Wavenumbers are with the slab held still, so by the reduced mass the stretch of a bond to one of its atoms is too low, by up to about half where that atom is much the lighter. Reactants and products are each at their lowest found, and apart, from runs that aren't among those timed here. Free molecules and solids were relaxed in rev-vdW-DF2 too, in cells and meshes of their own, and each method has one cutoff for them and the slab. Atoms count as bonded within 1.22 times the sum of their covalent radii plus 0.1 Å, and hollows of different stacking aren't told apart.", "search": "The learned potential PET-MAD began 18 scans and 40 guesses with the bonds half made, and refined the lowest, which it also tried at 24 other places. Another learned potential climbed from 32 copies of the lowest tops. DFT tried 3 of the lowest paths, and a lower one may exist. Moves between sites and conformers are taken to be faster than the step. One calculator jumped between all these structures, which is the likely cause of any warning on its trajectory's energy.", "known_errors": ["Against 15 barriers of small molecules on Ru, Rh, Ir and NiAl, derived from measurements (three are those of functionals that match molecular beams, one of them RPBE), the mean absolute error was 0.41 eV (46% of the mean size) in rev-vdW-DF2, 0.50 (55%) in r²SCAN+rVV10, 0.35 (39%) in optB88-vdW and 0.16 (18%) in RPBE. On average rev-vdW-DF2 put the 7 from the gas 0.56 eV (77%) too low, the 5 splittings on the surface 0.29 eV (31%) too low and the 3 recombinations 0.28 eV (22%) too high. In rev-vdW-DF2, 29 differences between them of over 0.2 eV (0.87 on average) were 58% off, and 86% had the right sign. So rev-vdW-DF2 missed our pass mark (0.2 eV and 25%, with differences under 50% off and 85% right in sign). RPBE met it. Trends between faces are barely tested. No measured case had a halogen, a precursor or a large ligand, or was on Mo or a silicide.", "In all 26 whole reactions that were checked against tabulated enthalpies (of metal halides, carbonyls and RuO₄), all four methods put the way from the gaseous precursor to the film too far uphill, by a mean 1.6 to 1.9 eV a molecule (47% to 57% of the mean size). Their spread doesn't show this error, and how it's shared among the steps is unknown.", "A random 162 steps were searched again on PET-MAD alone, about three times as hard and from another seed. In rev-vdW-DF2 its top was over 0.1 eV lower (about 14% of a typical barrier) in 24, and that much higher in 11. Only 10 of the lower ones were converged saddles that lead to the products, and those were at most 0.5 eV lower.", "As a test of the program alone, VASP made r²SCAN+rVV10 single points on the same structures for 1099 steps of smaller fragments without spin. Its barriers differed from our DFT code's by a mean 0.004 eV (0.6% of their mean size), and by at most 0.03."], "outcome": "The top is a saddle that was converged on DFT's forces, with a negative curvature along its mode. DFT relaxations from its two sides gave the structures before and after it. Those could stop at 0.05 eV/Å, so either may be a shelf and no true minimum.", "top_above_the_reactants_eV": {"rev-vdW-DF2": 0.57, "r²SCAN+rVV10": 0.71, "optB88-vdW": 0.53, "RPBE": 0.56, "range": "0.18 eV, 30% of their mean size (0.18 eV without RPBE)"}, "top_above_the_free_molecule_eV": {"rev-vdW-DF2": -2.09, "r²SCAN+rVV10": -2.2, "optB88-vdW": -2.11, "RPBE": -1.22, "range": "0.98 eV, 51% of their mean size (0.11 eV without RPBE)", "signs": "agree"}, "reaction_energy_eV": {"rev-vdW-DF2": -0.23, "r²SCAN+rVV10": -0.19, "optB88-vdW": -0.28, "RPBE": -0.34, "range": "0.15 eV, 58% of their mean size (0.09 eV without RPBE)", "signs": "agree"}, "rates": {"about": "By transition-state theory, at kT/h over the highest in free energy of the top and the two sides, with no tunnelling, diffusion or count of equivalent paths. Where two fragments meet, a constant is per site, and is to be multiplied by both coverages. The adsorbate's atoms vibrate harmonically on a rigid slab, with imaginary modes and those under 50 cm⁻¹ raised to that, which understates the entropy of what is loosely bound.", "°C": [200, 300, 400], "forward": {"rev-vdW-DF2_zero_point_change_to_the_top_eV": -0.11, "rev-vdW-DF2_prefactor_over_the_top_at_300_°C_per_s": "1.7e+13", "log10_rate_constant_per_s": {"rev-vdW-DF2": [8.2, 9.2, 9.9], "r²SCAN+rVV10": [6.7, 7.9, 8.8], "optB88-vdW": [8.6, 9.5, 10.1], "RPBE": [8.3, 9.3, 9.9], "range": [1.9, 1.6, 1.3], "range_without_RPBE": [1.9, 1.6, 1.3]}}, "backward": {"rev-vdW-DF2_zero_point_change_to_the_top_eV": -0.05, "rev-vdW-DF2_prefactor_over_the_top_at_300_°C_per_s": "7.8e+12", "log10_rate_constant_per_s": {"rev-vdW-DF2": [4.9, 6.3, 7.3], "r²SCAN+rVV10": [3.8, 5.4, 6.6], "optB88-vdW": [4.7, 6.2, 7.2], "RPBE": [3.8, 5.4, 6.6], "range": [1.1, 0.9, 0.7], "range_without_RPBE": [1.1, 0.9, 0.7]}}, "from_the_gas": {"about": "Of an ideal gas that is trapped at every collision, and then either leaves or takes this step, on 15 sites a nm².", "collisions_per_site_and_s_at_10_Pa": [9600.0, 8800.0, 8100.0], "log10_chance_per_collision": {"rev-vdW-DF2": [0.0, 0.0, 0.0], "r²SCAN+rVV10": [0.0, 0.0, 0.0], "optB88-vdW": [0.0, 0.0, 0.0], "RPBE": [0.0, 0.0, 0.0], "range": [0.0, 0.0, 0.0], "range_without_RPBE": [0.0, 0.0, 0.0]}}}, "in_rev-vdW-DF2": {"apart": {"AlH2(CH2CHCH2)*": "Al to 4 Al and 1 Ni; C to 1 Al (×2); H to 1 Al (×2)", "AlH(CH2CHCH2)*": "Al to 4 Al; C to 1 Al (×2); H to 1 Al", "H*": "H to 1 Al"}, "along_the_path": {"before": {"eV_against_the_top_on_the_structures_mesh": -0.34, "parting_Al1–H11_Å": 1.78, "bonded": "Al to 4 Al; C to 1 Al (×3); H to 1 Al"}, "top": {"eV_against_the_top_on_the_structures_mesh": 0.0, "parting_Al1–H11_Å": 3.27, "bonded": "Al to 4 Al; C to 1 Al (×3); H to 1 Al"}, "after": {"eV_against_the_top_on_the_structures_mesh": -0.12, "parting_Al1–H11_Å": 3.59, "bonded": "Al to 4 Al; C to 1 Al (×3); H to 2 Al"}}, "at_the_top": {"bonds_to_the_slab_Å": {"Al1–Al(s)": [2.56, 2.62, 2.89, 2.9], "C2–Al(s)": [2.05], "C5–Al(s)": [2.06], "C7–Al(s)": [2.29], "H11–Al(s)": [1.67]}, "own_bonds_Å": {"C2–C5": 1.54, "Al1–C7": 2.2, "C5–C7": 1.54, "Al1–H10": 1.59}, "bader_charge_e": "not given, as its basins were doubtful", "work_function_eV": {"clean": 3.87, "with_it": 4.22}, "largest_move_of_a_slab_atom_Å": 0.47, "wavenumbers_cm-1": "258i 114 167 169 175 244 275 340 354 381 435 507 534 543 559 603 798 927 975 1027 1049 1118 1140 1218 1353 1372 1492 1846 2793 2867 2892 2912 2953", "structure_Å": "Al1 0.00 0.00 1.96; C2 0.46 -3.64 2.15; H3 0.64 -4.62 2.62; H4 -0.27 -3.10 2.79; C5 1.80 -2.88 2.01; H6 2.54 -3.27 2.74; C7 1.70 -1.36 2.25; H8 1.22 -1.20 3.25; H9 2.71 -0.92 2.39; H10 -0.32 0.66 3.37; H11 1.00 3.09 1.63; Al(s) -1.58 1.30 -0.08; Al(s) 1.68 -0.68 0.07; Al(s) 1.01 2.11 0.28; Al(s) -1.08 -1.36 0.09; Al(s) -0.28 -4.08 0.29; Al(s) 2.51 -3.32 0.13"}}, "notes": ["No barrier was sought between the gas and its adsorbed state."], "run_times": ["a search for a fragment's poses with the learned potential PET-MAD (101 atoms): 757 s on 16 vCPUs (AMD EPYC).", "a search for a step's saddles with the learned potential PET-MAD (101 atoms): 667 s on 16 vCPUs (AMD EPYC).", "rev-vdW-DF2 search for a saddle and its ends in our DFT code, with the learned potential PET-MAD choosing the steps (101 atoms): 694 s on 16 vCPUs (AMD EPYC).", "rev-vdW-DF2 relaxation of a slab in our DFT code (90 atoms): 31 s on 16 vCPUs (AMD EPYC).", "rev-vdW-DF2 single point on a slab in our DFT code, with a search for lower electronic states, 3 runs (90 to 101 atoms): 43 to 650 s each on 16 vCPUs (AMD EPYC, Intel Xeon).", "r²SCAN+rVV10 single point on a slab in our DFT code, with a search for lower electronic states, 2 runs (90 to 101 atoms): 130 to 135 s each on 16 vCPUs (AMD EPYC).", "optB88-vdW single point on a slab in our DFT code, with a search for lower electronic states, 2 runs (90 to 101 atoms): 32 to 52 s each on 16 vCPUs (AMD EPYC).", "RPBE single point on a slab in our DFT code, with a search for lower electronic states, 2 runs (90 to 101 atoms): 42 to 89 s each on 16 vCPUs (AMD EPYC, Intel Xeon).", "searches for saddles and their ends with a learned potential, and not DFT (101 atoms): 25 s on one shared H100.", "rev-vdW-DF2 force constants of an adsorbate by finite differences in our DFT code, 2 runs (101 atoms): 681 to 773 s each on 16 vCPUs (Intel Xeon)."]}